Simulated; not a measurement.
{"formula": "Y3Ag2In3", "space_group": "P-62m", "property": "orbital make-up of the electronic states", "method": {"name": "r²SCAN, with Löwdin's projections of the states", "program": "our DFT code", "known_error": "In our tests on 61 crystals, our DFT code and VASP agreed within 0.05 eV on a centre and 1 point on a share nine times in ten, but another choice of orbitals often changes a share by 10 to 60% of itself, and typically moves a centre by 0.1 eV, or by 0.3 for an early metal's d and 0.7 for a metal's p."}, "notes": ["Our DFT code projects the states on free atoms' orbitals, made orthogonal by Löwdin's method, and our own script averages over energy, so counts and shares are approximate.", "A shell's centre is the mean energy of the middle 80% of its filled states, over all its element's atoms, and its marks are the means around their 10% and 90% points. Its count includes its share of the bonds, so a formally empty shell has one too.", "Energies are from the Fermi level, and states are counted down to −12 eV, or −17 for Y 4d, In 5s and In 5p. A shell may have gaps between its marks, so its centre is a mean and needn't be a level. Weight in a distant band can pull a mark far out, and the centre too.", "Densities of states are of both spins, and are converged to about 5%, except beside narrow peaks and in dips. Those at the Fermi level are averaged over about 0.1 eV, so beside a steep edge they take in its tail.", "The rest of the states lies in shells that aren't named, such as most elements' outer s, or in no orbital, as between the atoms. Most metals' empty p shells aren't projected on, so their neighbours' counts and shares take in part of that weight.", "The d shell of Y is wide enough to take in part of the neighbours' states, so its weight in the filled states and at the Fermi level can be too high.", "These states are calculated without spin–orbit coupling, which would split In 5p."], "structure": {"cell": {"a": 7.705, "c": 3.827}, "sites": [["Y", "3f", 0.4032, 0, 0], ["Ag", "2d", "1/3", "2/3", 0.5], ["In", "3g", 0.7623, 0, 0.5]], "relaxed_in": "r²SCAN", "starting_structure": "a calculated one from the Alexandria database"}, "values": {"filled_shells": {"Y 4d": {"electrons_per_atom": 2.1, "centre_eV": -2.05, "lower_mark_eV": -5.8, "upper_mark_eV": -0.2}, "Ag 4d": {"electrons_per_atom": 9.7, "centre_eV": -5.54, "lower_mark_eV": -6.0, "upper_mark_eV": -5.0}, "In 5s": {"electrons_per_atom": 1.2, "centre_eV": -5.67, "lower_mark_eV": -7.6, "upper_mark_eV": -2.4}, "In 5p": {"electrons_per_atom": 2.3, "centre_eV": -2.23, "lower_mark_eV": -5.8, "upper_mark_eV": -0.4}}, "states_at_the_fermi_level_per_eV_per_atom": 0.55, "mean_states_per_eV_per_atom_in_ranges_from_the_fermi_level": {"−1.5 to 0 eV": 0.59, "−0.3 to 0 eV": 0.63, "0 to 0.3 eV": 0.54, "0 to 1.5 eV": 0.61}, "shares_at_the_fermi_level_percent": {"Y 4d": 54, "In 5p": 27, "In 5s": 3, "Ag 4d": 2, "the rest": 13}, "states_at_the_fermi_level_per_eV_per_atom_of_its_element": {"Y 4d": 0.79, "Ag 4d": 0.054, "In 5s": 0.038, "In 5p": 0.4}}, "ground_state": {"method": "r²SCAN", "program": "our DFT code", "energy_above_hull_meV_per_atom": 45, "magnetic_order": "none"}, "notes_on_the_results": {"notes": ["Within 1.5 eV of the Fermi level the density of states, per eV and atom and averaged over about 0.1 eV, is highest (0.78) at +1.35 eV. Within 1.5 eV of the Fermi level it is lowest (0.43) at −0.95 eV."]}, "run_times": {"this_property": ["Our DFT code, r²SCAN single point with density of states (8 atoms, 324 k-points, 1,700-point k-mesh for the density of states): 71 s on 4 vCPUs (AMD EPYC)."]}}